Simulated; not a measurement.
{"series": "The size of Nb on a site of Ni in metals", "what_changes": "the host", "about": "These values are gathered from the members' own records, and the series may have further members that aren't given here. A pair of members is compared in the methods that have both. The methods disagree on it if two put it in opposite orders, each by more than any stated margin, and it's otherwise too close to tell if one is within that margin. Signs are counted likewise. A percentage is null where the mean size is within the margin. Agreement between methods doesn't show that they're right.", "quantities": [{"quantity": "the relaxation volume, in Å³", "methods_and_checks": ["Plane-wave PAW DFT, from supercells' stresses, with each method on its own lattice. On about 4×4×4 k-points the main method (PBEsol, or RPBE in Fe, Co and Ni) missed 63 measured volumes of solutes and vacancies in elemental metals by just over 25% of their mean size on average, with every clear sign right, which narrowly fails a mark that was set beforehand. It was worst in iron and for both vacancies that were checked, whose contractions came out about twice the measured ones. No compound was checked. The series' departures from straight lines depend on the k-mesh, and are unsure."], "members": [{"member": "B2 NiAl", "PBEsol": 11.6, "r²SCAN": 12.1, "RPBE": 12.2}, {"member": "fluorite-type NiSi2", "PBEsol": 13.2, "r²SCAN": 16.0, "RPBE": 14.2}, {"member": "orthorhombic NiSi", "PBEsol": 11.6, "r²SCAN": 12.3, "RPBE": 12.1}], "agreement": {"margin": 0.7, "all methods": {"on_each_member's_sign": {"agree": 3, "disagree": 0}, "on_each_pair's_order": {"agree": 2, "disagree": 0, "too_close_to_tell": 1}}, "r²SCAN against PBEsol": {"on_each_member's_sign": {"agree": 3, "disagree": 0}, "on_each_pair's_order": {"agree": 2, "disagree": 0, "too_close_to_tell": 1}, "mean_difference": 1.33, "mean_absolute_difference_as_percent_of_the_mean_size": 11.0, "mean_absolute_difference_in_changes_between_members_as_percent_of_their_mean_size": 143.8}, "RPBE against PBEsol": {"on_each_member's_sign": {"agree": 3, "disagree": 0}, "on_each_pair's_order": {"agree": 2, "disagree": 0, "too_close_to_tell": 1}, "mean_difference": 0.7, "mean_absolute_difference_as_percent_of_the_mean_size": 5.8, "mean_absolute_difference_in_changes_between_members_as_percent_of_their_mean_size": 31.3}}}]}